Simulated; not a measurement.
{"formula": "C12H12BrPS", "space_group": "P-1", "property": "refractive index and optical absorption", "method": {"name": "r²SCAN+rVV10 by independent particles, moved to HSE06's gap, without excitons, local fields, phonons or spin–orbit coupling", "program": "dft", "known_error": "In our tests on three crystals of molecules or rare-gas atoms the refractive index was 6 to 9% too high, partly because their relaxed cells are denser than the measured ones."}, "notes": ["Local fields, which are strong in a molecule or a molecular ion, would lower the index most along its bonds, and can halve the birefringence.", "The onsets rest on HSE06's gap, which is too narrow in such crystals, and leave out excitons, which lower a real edge and so take back much of that error, or reverse it. In our two tests, that gap lay 0.3 and 0.4 eV above the measured edge of absorption.", "Coordinates of k are in the reciprocal axes of the conventional cell.", "The remaining notes are on the crystal's structure and ground state.", "In a crystal of molecules, the gap in r²SCAN+rVV10 was typically 35 to 45% narrower than by G₀W₀ in our tests."], "structure": {"cell": {"a": 7.362, "b": 7.484, "c": 11.861, "alpha": 94.87, "beta": 98.17, "gamma": 110.43}, "sites": [["C", "2i", 0.0181, 0.2274, -0.0174], ["C", "2i", 0.0589, 0.6967, 0.933], ["C", "2i", 0.0653, 0.4236, 0.1641], ["C", "2i", 0.1538, 0.7823, 0.5369], ["C", "2i", 0.22, 0.2716, -0.005], ["C", "2i", 0.2381, 0.0704, 0.3694], ["C", "2i", 0.258, 0.7578, 0.4416], ["C", "2i", 0.2688, 0.4683, 0.1764], ["C", "2i", 0.3033, 0.904, 0.3608], ["C", "2i", 0.3186, 0.6096, 0.4205], ["C", "2i", 0.3459, 0.3922, 0.0919], ["C", "2i", 0.404, 0.8617, 0.2829], ["H", "2i", 0.0046, 0.4843, 0.2289], ["H", "2i", 0.0043, 0.7719, 0.5014], ["H", "2i", 0.0796, 0.8664, 0.0931], ["H", "2i", 0.077, 0.0193, 0.3455], ["H", "2i", 0.1457, 0.6725, 0.5928], ["H", "2i", 0.2776, 0.1456, 0.4576], ["H", "2i", 0.2162, 0.7276, 0.9444], ["H", "2i", 0.2273, 0.9248, 0.5884], ["H", "2i", 0.2794, 0.2131, 0.9288], ["H", "2i", 0.3018, 0.4942, 0.4722], ["H", "2i", 0.3022, 0.1719, 0.3122], ["H", "2i", 0.504, 0.4282, 0.103], ["P", "2i", 0.4358, 0.6355, 0.298], ["S", "2i", 0.2923, 0.3541, 0.6858], ["Br", "2i", 0.5031, 1.0066, 0.1696]], "relaxed_in": "r²SCAN+rVV10", "starting_structure": "a measured one from the Crystallography Open Database"}, "values": {"refractive_index_at_long_wavelengths": 1.84, "electronic_permittivity": 3.37, "refractive_index_at_589_nm": 1.89, "refractive_index_at_589_nm_by_polarisation": {"at 28° from b": 1.78, "at 54° from a": 1.85, "at 37° from a": 2.04}, "birefringence_at_long_wavelengths": 0.237, "birefringence_at_589_nm": 0.266, "abbe_number": 19, "onset_of_direct_absorption_at_1_per_μm_eV": 3.45, "onset_above_band_gap_eV": 0.03, "onset_of_direct_absorption_at_10_per_μm_eV": 3.79, "direct_absorption_at_589_nm_per_μm": 0, "efficiency_of_an_ideal_solar_cell_0.5_μm_thick_by_direct_absorption_percent": 1.5}, "ground_state": {"method": "r²SCAN+rVV10", "program": "dft", "energy_above_hull_meV_per_atom": 179, "magnetic_order": "none"}, "notes_on_the_results": {"notes": ["Every transition is moved up by 0.81 eV, which makes the least direct gap 3.43 eV, as in HSE06. That is also its band gap, to within 0.02 eV.", "The transition across r²SCAN+rVV10's least direct gap, at the zone-boundary point k = (0, 0, 0.5), is forbidden or nearly so: its Kane energy 2|p|²/m is under 0.01 eV. The first transition at that point whose mean Kane energy is 1 eV or more lies 2.05 eV higher.", "Some polarisation reaches 1 per μm at 3.43 eV, and at 3.97 eV all of them do, a spread of 0.54 eV. The first polarisation lies at 12° from c and the last at 53° from a, 75° apart.", "Up to 10 eV, the mean ε₂, smoothed by 0.1 eV, has peaks of 1.3 at 3.9 eV, 0.75 at 4.9 eV, 4.8 at 5.6 eV and 3.6 at 6.5 eV.", "The remaining notes are on the crystal's structure and ground state.", "Its volume ends 6% smaller than in the measured structure from which it began. The calculation leaves out thermal and zero-point expansion."]}, "run_times": {"this_property": ["HSE06 single point with band energies (54 atoms, 18 k-points, bands at 6 k-points): 31 s on 32 vCPUs (Intel Xeon).", "r²SCAN+rVV10 single point with independent-particle optics (54 atoms, 40 k-points, 20-point k-mesh for the optics, 217 bands, k·p interpolation between the k-points): 66 s on 16 vCPUs (Intel Xeon).", "r²SCAN+rVV10 single point with independent-particle optics (54 atoms, 40 k-points, 1 k-point for the optics, 78 empty bands): 36 s on 16 vCPUs (Intel Xeon).", "Together these used 44 vCPU-minutes."]}}